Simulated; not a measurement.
{"formula": "Y5Rh2Bi", "space_group": "I4/mcm", "property": "relaxed structure and formation energy", "method": {"name": "r²SCAN", "program": "our DFT code", "known_error": "On alloys and other crystals with few anions or none in our tests, it missed measured formation enthalpies by 0.05 eV per atom and volumes by 1.5% on average. Its competing phases and elements may have used any of our builds. Put on one zero, their energies agreed within 0.13 meV per atom in nine of ten, but about one magnetic run in fifty ended in another state."}, "notes": ["A learned potential took the relaxation's first steps, and DFT finished it. No distortion of lower symmetry was looked for, except any that an order of spins or orbitals brings, so the crystal may be unstable against one.", "The values with spin–orbit coupling rest on a further run, with no atom moved and the spins started along c. All the others leave it out. In our tests on six compounds, our DFT code and VASP differed by 0.01 eV per atom on average in the coupling's effect on the formation energy.", "The hull is built from a list of measured and predicted phases of these elements, in the same method. Most of those were relaxed by a learned potential and then loosely by DFT, which in a few left the potential's cell as it was.", "In our tests the cohesive energies of 22 transition metals missed by 0.4 eV per atom on average, and a compound carries its elements' errors in proportion.", "Without spin–orbit coupling, which lowers free atoms of Tl, Pb, Bi and Po, the cohesive energy is too high.", "The states at the Fermi level are averaged over about 0.1 eV.", "A label such as Y1 counts that element's sites, in the structure's order.", "The formation energy is relative to hcp Y (ferromagnetic in r²SCAN, unlike the real metal; the moments lower that metal by about 40 meV per Y atom), fcc Rh and rhombohedral Bi.", "Our list of phases has no other structure of this formula, so none was compared."], "caution": "Some of these results are doubtful; see the notes after them.", "values": {"formation_energy_eV_per_atom": -0.769, "energy_above_hull_meV_per_atom": 25, "cohesive_energy_eV_per_atom": 4.99, "band_gap_eV": 0.0, "states_at_fermi_level_per_eV_per_atom": 0.8, "unenhanced_sommerfeld_coefficient_mJ_per_K2_per_mol_of_atoms": 1.88, "density_g_per_cm3": 6.89, "volume_Å3_per_atom": 25.9, "magnetic_order": "ferromagnetic", "kind_of_order_is_decided_in_this_method": false, "net_moment_μB_per_formula_unit": 0.42, "formation_energy_with_spin_orbit_eV_per_atom": -0.757, "band_gap_with_spin_orbit_eV": 0.0, "states_at_fermi_level_with_spin_orbit_per_eV_per_atom": 0.8, "dimensions_of_bonding": 3, "is_polar": false, "nearest_neighbours_Å": {"Y–Rh": 2.89, "Y–Bi": 3.34}, "neighbours": {"Y1": "4 Rh at 3.00 Å, 2 Bi at 3.43 Å and 8 Y at 3.46 Å", "Y2": "3 Rh (1 at 2.89 and 2 at 2.95 Å), 2 Bi at 3.34 Å and 4 Y (1 at 3.43, 2 at 3.46 and 1 at 3.67 Å)", "Rh": "8 Y (2 at 2.89, 4 at 2.95 and 2 at 3.00 Å) and 1 Rh at 3.09 Å", "Bi": "10 Y (8 at 3.34 and 2 at 3.43 Å)"}, "lowest_mixture_of_other_formulas": [{"formula": "Y5Rh3", "space_group": "P4/ncc", "share_of_atoms": 0.5, "formation_energy_eV_per_atom": -0.737, "structure_is_by_analogy": true}, {"formula": "Y5RhBi2", "space_group": "Pnma", "share_of_atoms": 0.5, "formation_energy_eV_per_atom": -0.851, "structure_is_by_analogy": true}], "energy_above_that_mixture_meV_per_atom": 25}, "structure": {"cell": {"a": 7.767, "c": 13.739}, "sites": [["Y", "4c", 0, 0, 0], ["Y", "16l", 0.156, 0.656, 0.1335], ["Rh", "8h", 0.3593, 0.8593, 0], ["Bi", "4a", 0, 0, 0.25]], "relaxed_in": "r²SCAN", "before_relaxation": {"source": "a calculated one from the Alexandria database", "space_group": "I4/mcm", "cell": {"a": 7.838, "c": 13.626}, "sites": [["Y", "4c", 0, 0, 0], ["Y", "16l", 0.1555, 0.6555, 0.1342], ["Rh", "8h", 0.36, 0.86, 0], ["Bi", "4a", 0, 0, 0.25]]}}, "notes_on_the_results": {"notes": ["The relaxed crystal is itself among the listed phases, one from Alexandria.", "The magnetic order is undecided, since the lowest states are too close to rank with confidence. DFT often gives a metal weak moments that the real one lacks, so this one's may not be real."]}, "run_times": {"relaxation_and_ground_state": ["The learned potential PET-MAD, first guess at the structure, which DFT may not use (16 atoms): 11 s on 4 vCPUs (Intel Xeon).", "Our DFT code, r²SCAN single point, 12 runs (16 atoms): from 7 s (75 k-points, light settings) to 5.3 min (75 k-points, spin-polarised, light settings) on 4 vCPUs, summing to 16 min.", "Our DFT code, r²SCAN relaxation, 3 runs (16 atoms): from 25 s (5×5×5 k-mesh, 5 steps) to 8.0 min (5×5×5 k-mesh, spin-polarised, 8 steps) on 4 vCPUs, summing to 9.2 min.", "Our DFT code, r²SCAN single point with band energies (16 atoms, 245 k-points, bands at 70 k-points, spin-polarised): 5 s on one H100 GPU.", "Our DFT code, r²SCAN single point with density of states (16 atoms, 75 k-points, 600-point k-mesh for the density of states, spin-polarised): 4.2 min on 4 vCPUs (Intel Xeon Platinum 8259CL).", "Our DFT code, r²SCAN+SOC single point with density of states (16 atoms, 75 k-points, 600-point k-mesh for the density of states): 67 s on 16 vCPUs (AMD EPYC).", "Together these used 2.3 vCPU-hours and 5 s of an H100."]}}